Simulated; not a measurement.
{"formula": "Tl3Mn2PuSe6", "space_group": "C2/m", "property": "orbital make-up of the electronic states", "method": {"name": "r²SCAN+rVV10, with Löwdin's projections of the states", "program": "our DFT code", "known_error": "In our tests on 61 crystals, our DFT code and VASP agreed within 0.05 eV on a centre and 1 point on a share nine times in ten, but another choice of orbitals often changes a share by 10 to 60% of itself, and typically moves a centre by 0.1 eV, or by 0.3 for an early metal's d and 0.7 for a metal's p."}, "notes": ["Our DFT code projects the states on free atoms' orbitals, made orthogonal by Löwdin's method, and our own script averages over energy, so counts and shares are approximate.", "A shell's centre is the mean energy of the middle 80% of its filled states, over all its element's atoms, and its marks are the means around their 10% and 90% points. Its count includes its share of the bonds, so a formally empty shell has one too.", "Energies are from the Fermi level, and states are counted down to −12 eV, or −17 for Tl 6s, Tl 6p, Pu 6d and Se 4p. A shell may have gaps between its marks, so its centre is a mean and needn't be a level. Weight in a distant band can pull a mark far out, and the centre too.", "In reality the 5f states of Pu are much changed by spin–orbit coupling and by correlation, which are left out, so their figures are only a rough guide.", "Densities of states are of both spins, and are converged to about 5%, except beside narrow peaks and in dips. Those at the Fermi level are averaged over about 0.1 eV, so beside a steep edge they take in its tail.", "The rest of the states lies in shells that aren't named, such as most elements' outer s, or in no orbital, as between the atoms. Most metals' empty p shells aren't projected on, so their neighbours' counts and shares take in part of that weight.", "The d shell of Pu is wide enough to take in part of the neighbours' states, so its weight in the filled states and at the Fermi level can be too high.", "These states are calculated without spin–orbit coupling, which would split Se 4p and Tl 6p.", "The remaining notes are on the crystal's structure and ground state.", "A partly filled 5f shell has several states in r²SCAN, and a calculation can end in one that is up to 0.1 eV per atom above the lowest, with another gap and another ranking of the magnetic orders.", "r²SCAN puts the filled 5f levels of plutonium too high and the empty ones too low, which can close a gap, and then makes its magnetic order unreliable.", "Without a U, r²SCAN+rVV10 can turn an insulating sulfide or selenide with moments into a metal, as r²SCAN did GaV₄S₈ in our tests, though most such metals had no gap in HSE06 either.", "r²SCAN+rVV10 can give a metal moments that are too large, or that the real one lacks, and can choose the wrong order."], "caution": "The crystal's structure or ground state is in some doubt; see the notes after the results.", "structure": {"cell": {"a": 6.93, "b": 11.606, "c": 7.955, "beta": 106.62}, "sites": [["Tl", "2a", 0, 0, 0], ["Tl", "4g", 0, 0.3415, 0], ["Mn", "4h", 0, 0.1695, 0.5], ["Pu", "2d", 0, 0.5, 0.5], ["Se", "4i", 0.2067, 0, 0.6879], ["Se", "8j", 0.239, 0.3236, 0.7006]], "relaxed_in": "r²SCAN+rVV10", "starting_structure": "a calculated one from the Alexandria database"}, "values": {"filled_shells": {"Tl 6s": {"electrons_per_atom": 1.8, "centre_eV": -4.88, "lower_mark_eV": -6.6, "upper_mark_eV": -1.3}, "Tl 6p": {"electrons_per_atom": 1.0, "centre_eV": null, "lower_mark_eV": null, "upper_mark_eV": -1.1}, "Mn 3d": {"electrons_per_atom": 5.3, "centre_eV": -3.31, "lower_mark_eV": -4.2, "upper_mark_eV": -1.5}, "Pu 6d": {"electrons_per_atom": 2.4, "centre_eV": null, "lower_mark_eV": null, "upper_mark_eV": -1.6}, "Pu 5f": {"electrons_per_atom": 5.2, "centre_eV": -1.48, "lower_mark_eV": -2.4, "upper_mark_eV": -0.6}, "Se 4p": {"electrons_per_atom": 4.6, "centre_eV": -2.7, "lower_mark_eV": -4.9, "upper_mark_eV": -0.9}}, "states_at_the_fermi_level_per_eV_per_atom": 0.33, "mean_states_per_eV_per_atom_in_ranges_from_the_fermi_level": {"−1.5 to 0 eV": 0.56, "−0.3 to 0 eV": 0.41, "0 to 0.3 eV": 0.39, "0 to 1.5 eV": 0.25}, "shares_at_the_fermi_level_percent": {"Se 4p": 50, "Pu 5f": 23, "Mn 3d": 15, "Tl 6s": 4, "Tl 6p": 4, "Pu 6d": 2, "the rest": 2}, "states_at_the_fermi_level_per_eV_per_atom_of_its_element": {"Tl 6s": 0.055, "Tl 6p": 0.052, "Mn 3d": 0.29, "Pu 6d": 0.082, "Pu 5f": 0.9, "Se 4p": 0.33}}, "ground_state": {"method": "r²SCAN+rVV10", "program": "our DFT code", "energy_above_hull_meV_per_atom": 19, "magnetic_order": "ferromagnetic"}, "notes_on_the_results": {"notes": ["Part of Tl 6p lies far down, among the s bands, which pull its lower mark down to −12.9 eV, and can pull its centre too, which comes out at −4.89 eV, so neither is given as a value.", "Part of Pu 6d lies far down, among the s bands, which pull its lower mark down to −13.0 eV, and can pull its centre too, which comes out at −5.12 eV, so neither is given as a value.", "Within 1.5 eV of the Fermi level the density of states, per eV and atom and averaged over about 0.1 eV, is highest (0.92) at the lower end of that range. Within 1.5 eV of the Fermi level it is lowest (0.004) at +1.10 eV.", "The remaining notes are on the crystal's structure and ground state.", "The ground state's moments on plutonium are the spins alone, without the orbital moments that spin–orbit coupling brings. The real moments on plutonium, and their order, may be quite different, or they may vanish."]}, "run_times": {"this_property": ["Our DFT code, r²SCAN+rVV10 single point with density of states (12 atoms, 180 k-points, 1,296-point k-mesh for the density of states, spin-polarised): 5.9 min on 16 vCPUs (Intel Xeon)."]}}